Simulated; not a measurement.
{"formula": "C11H9ClN2O2", "space_group": "P-1", "property": "effective masses", "method": {"name": "r²SCAN+rVV10 without spin–orbit coupling or phonons, as the bare bands' conductivity masses, averaged over each edge's carriers at 300 K", "program": "The DFT code and BoltzTraP2 26.3.1"}, "notes": ["A carrier's mass is the harmonic mean over directions.", "The distance to the next band is the least at one k-point, among the states within 0.1 eV of the edge.", "Coordinates of k are in the reciprocal axes of the conventional cell.", "The remaining notes are on the crystal's structure and ground state.", "In a crystal of molecules, the gap in r²SCAN+rVV10 was typically 35 to 45% narrower than by G₀W₀ in our tests."], "values": {"electron_mass_mₑ": 3.3, "electron_masses_by_direction_mₑ": {"at 4° from [011]": 1.3, "at 17° from the normal to the bc plane": 14, "at 15° from [11−1]": 19}, "electron_density_of_states_mass_mₑ": 4.8, "effective_density_of_conduction_states_at_300_K_per_cm3": 2.7e+20, "conduction_bottom_at": "zone-boundary point k = (0.5, −0.5, 0)", "distance_to_the_next_conduction_band_eV": 0.17, "hole_mass_mₑ": 5.7, "hole_masses_by_direction_mₑ": {"at 17° from [1−1−1]": 3.3, "at 36° from [111]": 7.9, "at 19° from [01−1]": 10}, "hole_density_of_states_mass_mₑ": 6.2, "effective_density_of_valence_states_at_300_K_per_cm3": 3.8e+20, "valence_top_at": "near k = (−0.44, 0.62, 0.07)", "distance_to_the_next_valence_band_eV": 0.01}, "structure": {"cell": {"a": 5.237, "b": 9.996, "c": 10.848, "alpha": 102.78, "beta": 104.35, "gamma": 105.02}, "sites": [["C", "2i", 0.0335, 0.0594, 0.2914], ["C", "2i", 0.0537, 0.4497, 0.6671], ["C", "2i", 0.0557, 0.692, 0.4183], ["C", "2i", 0.0586, 0.4932, 0.2278], ["C", "2i", 0.0674, 0.2645, 0.4783], ["C", "2i", 0.07, 0.1573, 0.8876], ["C", "2i", 0.1384, 0.0828, 0.7843], ["C", "2i", 0.1653, 0.9035, 0.0806], ["C", "2i", 0.2697, 0.1243, 0.2601], ["C", "2i", 0.2894, 0.7896, 0.4073], ["C", "2i", 0.3312, 0.0453, 0.1556], ["H", "2i", 0.1127, 0.5633, 0.8661], ["H", "2i", 0.1517, 0.4137, 0.2559], ["H", "2i", 0.2149, 0.9409, 0.5897], ["H", "2i", 0.2155, 0.5784, 0.2134], ["H", "2i", 0.2136, 0.8425, -0.001], ["H", "2i", 0.3222, 0.1336, 0.7614], ["H", "2i", 0.3168, 0.4896, 0.5794], ["H", "2i", 0.4044, 0.2337, 0.3164], ["H", "2i", 0.5155, 0.0966, 0.1327], ["O", "2i", 0.2708, 0.3556, 0.4686], ["O", "2i", 0.2674, 0.5442, 0.6573], ["N", "2i", 0.0485, 0.8738, 0.6041], ["N", "2i", 0.4834, 0.8723, 0.4011], ["Cl", "2i", 0.2932, 0.3328, 0.981]], "relaxed_in": "r²SCAN+rVV10", "starting_structure": "a measured one from the Crystallography Open Database"}, "ground_state": {"method": "r²SCAN+rVV10", "program": "dft", "energy_above_hull_meV_per_atom": 276, "magnetic_order": "none"}, "notes_on_the_results": {"notes": ["The valence band comes within 0.02 eV of its top at the zone-boundary point k = (0.5, −0.5, 0) too.", "The remaining notes are on the crystal's structure and ground state.", "Its volume ends 6% smaller than in the measured structure from which it began. The calculation leaves out thermal and zero-point expansion."], "on_the_method": {"known_error": "We have no test on crystals of molecules or on bands as narrow as its electrons' and holes', whose masses depend strongly on the functional, and whose real carriers often hop as small polarons."}}, "run_times": {"this_property": ["r²SCAN+rVV10 single point with band energies, 6 runs (50 atoms, 24 k-points): from 12 s (bands at 1 k-point) to 37 s (bands at 320 k-points) on 16 vCPUs, summing to 2.4 min.", "BoltzTraP2, band interpolation and Boltzmann transport (50 atoms, 4 bands, 568 irreducible k-points): 4 s on 4 vCPUs (AMD EPYC).", "Together these used 39 vCPU-minutes."]}}